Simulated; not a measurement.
{"formula": "W2FeB2", "space_group": "P4/mbm", "property": "vacancy", "of": {"defect": "B vacancy", "charge": 0}, "method": {"name": "r²SCAN supercell, relaxed in a fixed cell", "program": "dft", "known_error": "In 25 pure metals the vacancy's energy was 0.3 eV from the measured one on average and up to 1.1 eV off; no alloy or metallic compound was checked, and of magnetic compounds only two oxides, whose O vacancies were 0.3 and 0.9 eV too high."}, "notes": ["It is in an antiferromagnetic supercell of 80 atoms that repeats every 10.3 Å.", "In the compound the chemical potential of B is at most its element's, and wherever it is lower, the vacancy costs less by as much.", "The values leave out spin–orbit coupling.", "The remaining notes are on the crystal's structure and ground state.", "r²SCAN can give a metal moments that are too large, or that the real one lacks, and can choose the wrong order."], "caution": "Some of these results are doubtful; see the notes after them.", "values": {"formation_energy_with_its_atom_put_in_its_element_eV": 1.37, "the_same_with_no_atom_moved_eV": 1.45, "element_as": "α-rhombohedral B (space group R-3m)", "change_of_net_moment_muB": 0.2}, "structure": {"cell": {"a": 5.785, "c": 3.143}, "sites": [["W", "4g", 0.1781, 0.6781, 0], ["Fe", "2b", 0, 0, 0.5], ["B", "4h", 0.3883, 0.8883, 0.5]], "relaxed_in": "r²SCAN", "starting_structure": "a calculated one from the Materials Project"}, "ground_state": {"method": "r²SCAN", "program": "dft", "energy_above_hull_meV_per_atom": 0, "magnetic_order": "antiferromagnetic"}, "notes_on_the_results": {"notes": ["The energy with no atom moved is rough, since it adds the gain by relaxing as found on the relaxation's coarser k-points.", "Relaxing moves the nearest atom, B, by 0.03 Å inwards.", "The final run's finer k-points raised the vacancy's energy by 0.10 eV, which is included. A learned potential (PET-OMat) gave DFT its first guess, and found no other low minimum by pushing the atoms around this vacancy."]}, "run_times": {"this_property": ["The learned potential PET-OMat, relaxations of a supercell with a vacancy (79 atoms, 1 defect position): 27 s on 16 vCPUs (AMD EPYC).", "r²SCAN relaxation in a fixed cell, 2 runs (3×3×3 k-mesh, spin-polarised, 4 steps): 71 s (80 atoms) and 92 s (79 atoms) on 16 vCPUs (AMD EPYC).", "r²SCAN single point, 3 runs (spin-polarised): from 30 s (20 atoms, 768 k-points) to 6.4 min (79 atoms, 192 k-points) on 16 vCPUs (AMD EPYC), summing to 8.2 min.", "r²SCAN single point (20 atoms, 108 k-points, spin-polarised): 20 s on 4 vCPUs (AMD EPYC).", "Together these used 3.1 vCPU-hours.", "Its runs, timed or not, include those on the perfect crystal, but not any shared ones behind its element's energy."]}}